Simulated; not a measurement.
{"material": "PdCoO₂ on InGaP₂(110)", "family": "semiconductors under one contact", "design": {"semiconductor": "InGaP2", "face": "(110)", "contact": "PdCoO2"}, "name": "PdCoO₂ on InGaP₂(110)", "semiconductor": "InGaP2", "semiconductor_face": "(110)", "contact": "PdCoO2", "contact_structure": "delafossite", "contact_space_group": "R-3m", "spin": "none, so any magnetic order is left out", "terminating_element": null, "segregated_element": null, "method": "Periodic cells of alternating semiconductor and contact, each with two interfaces and its own orientation of the contact, which takes the strain. The learned potential PET-MAD chose each cell's endings and arrangement. Our DFT code then relaxed all but the semiconductor's middle in r²SCAN (PAW, 480 eV). A barrier joins r²SCAN's Fermi level to the bulk's HSE06 band edges through the electrostatic potential in that middle, with spin–orbit coupling in the valence edge. It and the interface energy are means of the cell's two interfaces. The interface energy is against the bulk semiconductor and the strained contact, whose strain energy is the learned potential's, at the chemical potentials given, which are in the middle of any range that is left free, and against the pure element for any added atoms. That with no reservoir has each cell at the potentials that favour it least, of those that the two crystals allow with the difference between the two mixed elements held as given. A relaxation has settled once its forces are under 0.12 eV/Å and the next step promises under 0.03 eV, or once they are under 0.35 eV/Å and two steps have gained under 0.03 eV.", "check_against_measurements": {"summary": "The calculated electron barriers were compared with 84 published values, for cleanly laid metals and a few silicides on 16 semiconductors, and their difference between two semiconductors under one contact was 0.42 eV off (root mean square), or 0.38 eV without two partly finished cases. Diamond, SiC, GaN and ZnO were then set aside, as their barriers had been 0.6 to 1.2 eV off in separate checks of changing the contact, and on the other eleven it was 0.30 eV off, against 0.58 eV for predicting none, with barriers that were 0.16 eV too low on average, and nearly 0.4 eV on ZnS, ZnTe and CdTe. The difference between two contacts on one III–V crystal was worse than predicting none, and so was that between two nitrides or other such compounds on Si or Ge. On Ge, counting a later comparison, six of the seven contacts that were calculated under 0.35 eV measure 0.49 to 0.60. The ordered alloys, InAs, GaSb, AlSb, AlP, BP, BAs, BeTe, CdSe, the polar faces of CdS, compound contacts on any of these but Si and Ge, hole barriers, interface energies and the effect of changing the face are unchecked.", "properties": {"electron barrier": {"bar": "missed, with an error in a change of 0.42 eV, against a bar of 0.40 and 1.50 for predicting no change, once two partly finished cases are counted", "least_change_taken_as_resolved": "0.45 eV"}}, "failed": {"a barrier's change between two contacts on one III–V crystal": "an error in a change of 0.22 eV, against a bar of 0.40 and 0.17 for predicting no change", "a barrier's change between two nitrides or other such compounds on Si or Ge": "an error in a change of 0.36 eV, against a bar of 0.40 and 0.26 for predicting no change"}}, "notes": ["every interface is clean and at 0 K; the search lets the outer 3 to 4 Å of each crystal mix, which for a reactive metal can take up most or all of the contact, as that may be only 11 Å thick", "the search is short and can miss the lowest arrangement, and the barriers have no image lowering or band bending", "the k-mesh is shifted to leave out the zone's centre, so states at a band's very edge aren't sampled; a negative barrier means that the Fermi level lies in the band, and its size is rough", "VASP supplied the band edges' small steps from the k-mesh to the true extrema, and the spin–orbit shift", "the two mixed elements' chemical potentials differ as the energies of formation of InP and GaP do, or as nearly as the contact allows", "InGaP₂ is an ordered crystal, which stands for the alloy with equal parts"], "caution": "Some of these results are doubtful; see the notes after them.", "electron_barrier_eV": 0.8, "hole_barrier_eV": 0.94, "hse06_band_gap_eV": 1.73, "interface_energy_J_per_m2": -1.77, "interface_energy_with_no_reservoir_J_per_m2": 0.51, "values_are": "means over the cells", "cells_without_a_result": 0, "barrier_standard_error_eV": 0.17, "barrier_standard_error_is": "from the difference between a cell's two interfaces", "chemical_potentials_against_the_elements_eV": {"In": -0.35, "Ga": -0.64, "P": -0.35, "Pd": -1.44, "Co": -1.44, "O": -0.72}, "cells": [{"contact_face": "(0001)", "contact_strains_percent": [2.2, 1.1], "area_angstrom2": 114.3, "formula": "Co48Ga35In35O100P67Pd32", "electron_barrier_eV": 0.74, "hole_barrier_eV": 0.99, "interface_energy_J_per_m2": -1.54, "k_mesh": [6, 2, 1], "largest_force_eV_per_angstrom": 0.09, "relaxation_settled": true, "thickest_mixed_layer_angstrom": 1.0, "contact_atoms": 180, "contact_atoms_over_3.6_angstrom_from_the_semiconductors": 114, "structure_from_the_learned_potential": {"lattice_angstrom": [[0.0, 5.714, 0.0], [-20.01, 0.0, 0.0], [7.243, -0.023, 42.84]], "species": ["O", "O", "O", "O", "O", "O", "O", "O", "O", "O", "O", "O", "O", "O", "O", "O", "Co", "Co", "Co", "Co", "Co", "Co", "Co", "Co", "Co", "Co", "Co", "Co", "Co", "Co", "Co", "Co", "O", "O", "O", "O", "O", "O", "O", "O", "O", "O", "O", "O", "O", "O", "O", "O", "In", "P", "P", "P", "In", "In", "In", "In", "O", "O", "P", "P", "Ga", "P", "Ga", "P", "P", "Ga", "Ga", "Ga", "In", "In", "In", "In", "In", "P", "P", "P", "P", "P", "Ga", "P", "Ga", "P", "Ga", "P", "Ga", "P", "Ga", "P", "P", "In", "P", "In", "P", "In", "P", "In", "P", "In", "Ga", "P", "Ga", "P", "Ga", "P", "Ga", "P", "Ga", "P", "P", "In", "P", "In", "P", "In", "P", "In", "P", "In", "Ga", "P", "Ga", "P", "Ga", "P", "Ga", "P", "Ga", "P", "P", "In", "P", "In", "P", "In", "P", "In", "P", "In", "Ga", "P", "Ga", "P", "Ga", "P", "Ga", "P", "Ga", "P", "P", "P", "P", "P", "P", "In", "In", "In", "In", "In", "Ga", "Ga", "P", "Ga", "Ga", "Ga", "P", "P", "P", "P", "P", "In", "P", "In", "P", "P", "P", "In", "In", "In", "O", "O", "Ga", "Ga", "Ga", "Ga", "P", "P", "P", "P", "Ga", "O", "O", "O", "O", "O", "O", "O", "O", "O", "O", "O", "O", "O", "O", "O", "O", "Co", "Co", "Co", "Co", "Co", "Co", "Co", "Co", "Co", "Co", "Co", "Co", "Co", "Co", "Co", "Co", "O", "O", "O", "O", "O", "O", "O", "O", "O", "O", "O", "O", "O", "O", "O", "O", "Pd", "Pd", "Pd", "Pd", "Pd", "Pd", "Pd", "Pd", "Pd", "Pd", "Pd", "Pd", "Pd", "Pd", "Pd", "Pd", "O", "O", "O", "O", "O", "O", "O", "O", "O", "O", "O", "O", "O", "O", "O", "O", "Co", "Co", "Co", "Co", "Co", "Co", "Co", "Co", "Co", "Co", "Co", "Co", "Co", "Co", "Co", "Co", "O", "O", "O", "O", "O", "O", "O", "O", "O", "O", "O", "O", "O", "O", "O", "O", "Pd", "Pd", "Pd", "Pd", "Pd", "Pd", "Pd", "Pd", "Pd", "Pd", "Pd", "Pd", "Pd", "Pd", "Pd", "Pd"], "cartesian_positions_angstrom": [[-19.324, 1.914, -15.615], [-14.315, 1.904, -15.673], [-11.786, 3.344, -15.634], [-16.794, 3.398, -15.65], [-14.29, 4.786, -15.658], [-1.793, 3.36, -15.524], [-11.778, 0.464, -15.609], [-6.798, 3.344, -15.502], [-16.782, 0.481, -15.62], [-19.268, 4.815, -15.576], [-4.294, 1.889, -15.482], [-9.3, 1.902, -15.538], [-9.294, 4.776, -15.529], [-1.77, 0.461, -15.495], [-4.269, 4.792, -15.459], [-6.785, 0.482, -15.459], [-17.59, 1.929, -14.746], [-0.102, 3.336, -14.688], [-15.135, 3.32, -14.757], [-12.616, 1.886, -14.723], [-12.678, 4.785, -14.715], [-5.141, 3.337, -14.59], [-2.608, 1.888, -14.594], [-10.163, 3.311, -14.653], [-15.105, 0.525, -14.699], [-17.634, 4.816, -14.663], [-0.076, 0.532, -14.606], [-7.659, 4.784, -14.56], [-2.635, 4.788, -14.549], [-7.648, 1.898, -14.557], [-10.127, 0.513, -14.603], [-5.105, 0.49, -14.492], [-13.495, 3.3, -13.858], [-18.443, 3.327, -13.824], [-15.944, 1.939, -13.801], [-13.474, 0.498, -13.774], [-11.012, 1.922, -13.734], [-0.894, 1.947, -13.662], [-8.5, 0.491, -13.646], [-3.436, 3.303, -13.625], [-3.424, 0.505, -13.607], [-8.543, 3.325, -13.637], [-18.434, 0.605, -13.677], [-5.994, 1.987, -13.58], [-5.999, 4.716, -13.582], [-11.092, 4.77, -13.575], [-15.931, 4.78, -13.596], [-0.812, 4.77, -13.507], [-18.702, 2.405, -11.996], [-15.777, 4.453, -11.974], [-11.319, 4.418, -11.943], [-0.536, 4.31, -11.903], [-6.128, 3.407, -11.811], [-2.659, 2.98, -11.706], [-13.554, 3.142, -11.791], [-8.999, 3.442, -11.532], [-16.901, 3.522, -11.504], [-4.304, 4.156, -11.043], [-6.008, 1.302, -10.139], [-9.734, 1.433, -10.076], [-11.769, 5.945, -10.135], [-13.857, 1.387, -10.059], [-15.981, 5.902, -10.108], [-2.222, 1.235, -9.984], [-18.177, 1.161, -9.948], [-0.209, 5.69, -9.969], [-4.161, 5.591, -9.867], [-7.911, 5.654, -9.912], [-6.021, 2.763, -8.04], [-18.003, 2.886, -8.054], [-2.083, 2.818, -7.992], [-13.946, 2.925, -8.01], [-9.976, 2.87, -7.989], [-11.933, 4.501, -8.103], [-15.986, 4.471, -8.089], [-0.077, 4.353, -8.004], [-7.96, 4.385, -7.935], [-4.062, 4.353, -7.884], [-16.008, 0.0, -6.003], [-18.009, 1.308, -6.003], [-12.006, 0.0, -6.003], [-14.007, 1.308, -6.003], [-8.004, 0.0, -6.003], [-10.005, 1.308, -6.003], [-4.002, 0.0, -6.003], [-6.003, 1.308, -6.003], [0.0, 0.0, -6.003], [-2.001, 1.308, -6.003], [-16.008, 4.406, -4.002], [-18.009, 2.857, -4.002], [-12.006, 4.406, -4.002], [-14.007, 2.857, -4.002], [-8.004, 4.406, -4.002], [-10.005, 2.857, -4.002], [-4.002, 4.406, -4.002], [-6.003, 2.857, -4.002], [0.0, 4.406, -4.002], [-2.001, 2.857, -4.002], [-16.008, 0.0, -2.001], [-18.009, 1.308, -2.001], [-12.006, 0.0, -2.001], [-14.007, 1.308, -2.001], [-8.004, 0.0, -2.001], [-10.005, 1.308, -2.001], [-4.002, 0.0, -2.001], [-6.003, 1.308, -2.001], [0.0, 0.0, -2.001], [-2.001, 1.308, -2.001], [-16.008, 4.406, 0.0], [-18.009, 2.857, 0.0], [-12.006, 4.406, 0.0], [-14.007, 2.857, 0.0], [-8.004, 4.406, 0.0], [-10.005, 2.857, 0.0], [-4.002, 4.406, 0.0], [-6.003, 2.857, 0.0], [0.0, 4.406, 0.0], [-2.001, 2.857, 0.0], [-16.008, 0.0, 2.001], [-18.009, 1.308, 2.001], [-12.006, 0.0, 2.001], [-14.007, 1.308, 2.001], [-8.004, 0.0, 2.001], [-10.005, 1.308, 2.001], [-4.002, 0.0, 2.001], [-6.003, 1.308, 2.001], [0.0, 0.0, 2.001], [-2.001, 1.308, 2.001], [-16.008, 4.406, 4.002], [-18.009, 2.857, 4.002], [-12.006, 4.406, 4.002], [-14.007, 2.857, 4.002], [-8.004, 4.406, 4.002], [-10.005, 2.857, 4.002], [-4.002, 4.406, 4.002], [-6.003, 2.857, 4.002], [0.0, 4.406, 4.002], [-2.001, 2.857, 4.002], [-16.008, 0.0, 6.003], [-18.009, 1.308, 6.003], [-12.006, 0.0, 6.003], [-14.007, 1.308, 6.003], [-8.004, 0.0, 6.003], [-10.005, 1.308, 6.003], [-4.002, 0.0, 6.003], [-6.003, 1.308, 6.003], [0.0, 0.0, 6.003], [-2.001, 1.308, 6.003], [-7.956, 4.356, 7.925], [-3.993, 4.334, 7.941], [-12.046, 4.43, 7.996], [-0.006, 4.398, 8.025], [-16.034, 4.465, 8.05], [-10.016, 2.907, 7.951], [-14.048, 2.883, 8.005], [-18.034, 2.849, 8.032], [-5.959, 2.783, 8.05], [-1.985, 2.806, 8.058], [-7.876, 5.719, 9.833], [-12.041, 5.807, 9.94], [-9.956, 1.217, 9.859], [-16.041, 5.926, 9.977], [-3.971, 5.507, 9.973], [-0.132, 5.633, 10.076], [-2.071, 1.203, 10.026], [-5.899, 1.238, 10.073], [-18.112, 1.368, 10.112], [-14.008, 1.501, 10.131], [-7.88, 4.2, 11.626], [-9.942, 2.894, 11.664], [-11.801, 4.473, 11.898], [-18.128, 3.22, 11.924], [-3.86, 4.091, 11.924], [-16.111, 4.704, 12.001], [-0.456, 4.068, 12.022], [-14.017, 3.359, 12.05], [-5.929, 2.699, 12.237], [-2.204, 2.108, 12.418], [-19.464, 0.816, 13.331], [-13.036, 0.854, 13.337], [-8.047, 5.328, 13.58], [-3.616, 5.701, 13.64], [-11.338, 5.921, 13.695], [-16.202, 0.49, 13.805], [-9.362, 1.515, 13.694], [-18.274, 1.643, 13.893], [-5.93, 0.618, 13.808], [-14.179, 1.727, 13.937], [-0.221, 4.953, 14.18], [-8.921, 1.884, 15.276], [-8.663, 4.781, 15.353], [-1.115, 3.456, 15.45], [-18.618, 1.878, 15.493], [-18.778, 4.738, 15.505], [-1.122, 0.398, 15.47], [-3.629, 4.907, 15.435], [-13.824, 1.855, 15.53], [-6.108, 0.637, 15.461], [-6.188, 3.421, 15.457], [-3.673, 1.954, 15.487], [-11.289, 3.301, 15.52], [-11.296, 0.347, 15.552], [-16.226, 3.259, 15.633], [-13.768, 4.694, 15.637], [-16.208, 0.351, 15.677], [-2.024, 1.954, 16.41], [-9.616, 3.333, 16.374], [-4.528, 3.398, 16.382], [-9.578, 0.442, 16.429], [-2.013, 4.794, 16.477], [-7.019, 4.8, 16.415], [-7.013, 2.019, 16.411], [-19.553, 3.331, 16.525], [-12.062, 1.867, 16.491], [-17.066, 4.67, 16.572], [-12.104, 4.674, 16.522], [-14.599, 3.296, 16.572], [-19.539, 0.451, 16.558], [-4.473, 0.58, 16.474], [-17.018, 1.854, 16.601], [-14.564, 0.368, 16.606], [-7.889, 3.389, 17.297], [-2.859, 3.36, 17.351], [-7.896, 0.544, 17.31], [-10.403, 1.886, 17.351], [-0.372, 1.903, 17.421], [-2.839, 0.542, 17.386], [-10.351, 4.728, 17.374], [-5.376, 2.01, 17.35], [-5.364, 4.831, 17.35], [-0.365, 4.748, 17.456], [-17.905, 3.267, 17.491], [-12.895, 3.256, 17.454], [-17.905, 0.418, 17.503], [-12.893, 0.424, 17.467], [-15.416, 4.683, 17.516], [-15.406, 1.838, 17.527], [-5.362, 4.795, 19.346], [-5.377, 1.956, 19.35], [-2.858, 3.343, 19.372], [-0.361, 4.748, 19.46], [-2.854, 0.506, 19.393], [-0.371, 1.898, 19.438], [-17.893, 3.293, 19.494], [-15.402, 4.713, 19.506], [-17.898, 0.438, 19.497], [-15.41, 1.861, 19.507], [-12.893, 3.285, 19.445], [-10.362, 4.74, 19.373], [-12.898, 0.439, 19.45], [-10.398, 1.892, 19.363], [-7.875, 3.359, 19.318], [-7.885, 0.506, 19.321], [-5.358, 4.765, 21.34], [-5.36, 1.906, 21.338], [-2.857, 3.332, 21.383], [-0.363, 4.752, 21.452], [-2.855, 0.473, 21.391], [-0.366, 1.894, 21.443], [-17.888, 3.317, 21.487], [-15.398, 4.743, 21.489], [-17.887, 0.458, 21.491], [-15.401, 1.884, 21.489], [-12.904, 3.318, 21.432], [-10.391, 4.754, 21.363], [-12.902, 0.458, 21.436], [-10.394, 1.895, 21.354], [-7.876, 3.334, 21.316], [-7.874, 0.475, 21.319], [-6.21, 0.476, 22.268], [-6.21, 3.334, 22.266], [-3.71, 4.759, 22.311], [-1.215, 0.468, 22.374], [-3.711, 1.903, 22.309], [-1.216, 3.324, 22.37], [-18.73, 4.747, 22.422], [-16.229, 0.459, 22.431], [-18.731, 1.89, 22.417], [-16.23, 3.315, 22.428], [-13.723, 4.746, 22.39], [-11.216, 0.466, 22.318], [-13.724, 1.889, 22.386], [-11.216, 3.324, 22.316], [-8.712, 4.759, 22.269], [-8.712, 1.902, 22.264], [-7.051, 1.907, 23.194], [-7.047, 4.762, 23.199], [-4.56, 0.476, 23.234], [-2.068, 1.899, 23.295], [-4.562, 3.332, 23.228], [-2.066, 4.754, 23.298], [-19.577, 0.465, 23.355], [-17.069, 1.89, 23.367], [-19.578, 3.32, 23.345], [-17.066, 4.744, 23.374], [-14.548, 0.462, 23.346], [-12.035, 1.897, 23.266], [-14.55, 3.317, 23.338], [-12.034, 4.752, 23.279], [-9.536, 0.477, 23.22], [-9.537, 3.329, 23.212], [-4.548, 3.324, 25.222], [-4.549, 0.459, 25.233], [-2.068, 1.887, 25.294], [-19.569, 3.319, 25.346], [-2.051, 4.754, 25.306], [-19.566, 0.46, 25.366], [-17.071, 1.875, 25.363], [-14.556, 3.326, 25.329], [-17.045, 4.756, 25.373], [-14.547, 0.45, 25.342], [-12.068, 1.893, 25.246], [-9.545, 3.349, 25.203], [-12.024, 4.768, 25.268], [-9.542, 0.467, 25.219], [-7.071, 1.892, 25.182], [-7.038, 4.761, 25.192]]}, "structure_relaxed_in_r2scan": {"lattice_angstrom": [[0.0, 5.714, 0.0], [-20.01, 0.0, 0.0], [7.232, -0.025, 42.854]], "species": ["O", "O", "O", "O", "O", "O", "O", "O", "O", "O", "O", "O", "O", "O", "O", "O", "Co", "Co", "Co", "Co", "Co", "Co", "Co", "Co", "Co", "Co", "Co", "Co", "Co", "Co", "Co", "Co", "O", "O", "O", "O", "O", "O", "O", "O", "O", "O", "O", "O", "O", "O", "O", "O", "In", "P", "P", "P", "In", "In", "In", "In", "O", "O", "P", "P", "Ga", "P", "Ga", "P", "P", "Ga", "Ga", "Ga", "In", "In", "In", "In", "In", "P", "P", "P", "P", "P", "Ga", "P", "Ga", "P", "Ga", "P", "Ga", "P", "Ga", "P", "P", "In", "P", "In", "P", "In", "P", "In", "P", "In", "Ga", "P", "Ga", "P", "Ga", "P", "Ga", "P", "Ga", "P", "P", "In", "P", "In", "P", "In", "P", "In", "P", "In", "Ga", "P", "Ga", "P", "Ga", "P", "Ga", "P", "Ga", "P", "P", "In", "P", "In", "P", "In", "P", "In", "P", "In", "Ga", "P", "Ga", "P", "Ga", "P", "Ga", "P", "Ga", "P", "P", "P", "P", "P", "P", "In", "In", "In", "In", "In", "Ga", "Ga", "P", "Ga", "Ga", "Ga", "P", "P", "P", "P", "P", "In", "P", "In", "P", "P", "P", "In", "In", "In", "O", "O", "Ga", "Ga", "Ga", "Ga", "P", "P", "P", "P", "Ga", "O", "O", "O", "O", "O", "O", "O", "O", "O", "O", "O", "O", "O", "O", "O", "O", "Co", "Co", "Co", "Co", "Co", "Co", "Co", "Co", "Co", "Co", "Co", "Co", "Co", "Co", "Co", "Co", "O", "O", "O", "O", "O", "O", "O", "O", "O", "O", "O", "O", "O", "O", "O", "O", "Pd", "Pd", "Pd", "Pd", "Pd", "Pd", "Pd", "Pd", "Pd", "Pd", "Pd", "Pd", "Pd", "Pd", "Pd", "Pd", "O", "O", "O", "O", "O", "O", "O", "O", "O", "O", "O", "O", "O", "O", "O", "O", "Co", "Co", "Co", "Co", "Co", "Co", "Co", "Co", "Co", "Co", "Co", "Co", "Co", "Co", "Co", "Co", "O", "O", "O", "O", "O", "O", "O", "O", "O", "O", "O", "O", "O", "O", "O", "O", "Pd", "Pd", "Pd", "Pd", "Pd", "Pd", "Pd", "Pd", "Pd", "Pd", "Pd", "Pd", "Pd", "Pd", "Pd", "Pd"], "cartesian_positions_angstrom": [[-19.32, 1.919, -15.622], [-14.315, 1.906, -15.679], [-11.772, 3.355, -15.621], [-16.791, 3.406, -15.641], [-14.287, 4.792, -15.649], [-1.787, 3.37, -15.519], [-11.765, 0.462, -15.601], [-6.795, 3.345, -15.51], [-16.775, 0.479, -15.612], [-19.262, 4.818, -15.574], [-4.29, 1.888, -15.495], [-9.296, 1.903, -15.547], [-9.294, 4.778, -15.521], [-1.762, 0.46, -15.499], [-4.264, 4.792, -15.474], [-6.776, 0.479, -15.473], [-17.583, 1.932, -14.74], [-0.096, 3.339, -14.683], [-15.13, 3.322, -14.75], [-12.606, 1.888, -14.726], [-12.67, 4.793, -14.702], [-5.136, 3.336, -14.6], [-2.6, 1.89, -14.6], [-10.157, 3.309, -14.641], [-15.096, 0.532, -14.688], [-17.629, 4.821, -14.648], [-0.067, 0.536, -14.605], [-7.652, 4.787, -14.559], [-2.628, 4.794, -14.546], [-7.641, 1.893, -14.567], [-10.117, 0.517, -14.59], [-5.091, 0.488, -14.501], [-13.49, 3.296, -13.845], [-18.44, 3.325, -13.814], [-15.939, 1.944, -13.779], [-13.467, 0.51, -13.753], [-11.003, 1.922, -13.711], [-0.891, 1.947, -13.656], [-8.492, 0.492, -13.619], [-3.437, 3.303, -13.621], [-3.42, 0.51, -13.592], [-8.522, 3.324, -13.614], [-18.432, 0.61, -13.662], [-5.98, 1.983, -13.576], [-5.99, 4.702, -13.564], [-11.091, 4.774, -13.527], [-15.931, 4.772, -13.552], [-0.814, 4.774, -13.483], [-18.703, 2.419, -11.982], [-15.788, 4.442, -11.945], [-11.349, 4.402, -11.909], [-0.554, 4.275, -11.883], [-6.1, 3.355, -11.848], [-2.671, 2.956, -11.709], [-13.58, 3.112, -11.787], [-9.009, 3.477, -11.53], [-16.944, 3.555, -11.474], [-4.323, 4.108, -11.016], [-6.03, 1.29, -10.142], [-9.762, 1.456, -10.089], [-11.789, 5.947, -10.134], [-13.871, 1.376, -10.034], [-15.987, 5.911, -10.112], [-2.222, 1.215, -9.982], [-18.18, 1.158, -9.936], [-0.201, 5.679, -9.979], [-4.162, 5.574, -9.883], [-7.955, 5.677, -9.901], [-6.026, 2.759, -8.045], [-18.009, 2.89, -8.057], [-2.089, 2.81, -8.001], [-13.947, 2.928, -8.007], [-9.984, 2.867, -7.988], [-11.933, 4.5, -8.107], [-15.988, 4.469, -8.091], [-0.087, 4.35, -8.012], [-7.966, 4.38, -7.93], [-4.071, 4.351, -7.883], [-16.008, 0.0, -6.003], [-18.009, 1.308, -6.003], [-12.006, 0.0, -6.003], [-14.007, 1.308, -6.003], [-8.004, 0.0, -6.003], [-10.005, 1.308, -6.003], [-4.002, 0.0, -6.003], [-6.003, 1.308, -6.003], [0.0, 0.0, -6.003], [-2.001, 1.308, -6.003], [-16.008, 4.406, -4.002], [-18.009, 2.857, -4.002], [-12.006, 4.406, -4.002], [-14.007, 2.857, -4.002], [-8.004, 4.406, -4.002], [-10.005, 2.857, -4.002], [-4.002, 4.406, -4.002], [-6.003, 2.857, -4.002], [0.0, 4.406, -4.002], [-2.001, 2.857, -4.002], [-16.008, 0.0, -2.001], [-18.009, 1.308, -2.001], [-12.006, 0.0, -2.001], [-14.007, 1.308, -2.001], [-8.004, 0.0, -2.001], [-10.005, 1.308, -2.001], [-4.002, 0.0, -2.001], [-6.003, 1.308, -2.001], [0.0, 0.0, -2.001], [-2.001, 1.308, -2.001], [-16.008, 4.406, 0.0], [-18.009, 2.857, 0.0], [-12.006, 4.406, 0.0], [-14.007, 2.857, 0.0], [-8.004, 4.406, 0.0], [-10.005, 2.857, 0.0], [-4.002, 4.406, 0.0], [-6.003, 2.857, 0.0], [0.0, 4.406, 0.0], [-2.001, 2.857, 0.0], [-16.008, 0.0, 2.001], [-18.009, 1.308, 2.001], [-12.006, 0.0, 2.001], [-14.007, 1.308, 2.001], [-8.004, 0.0, 2.001], [-10.005, 1.308, 2.001], [-4.002, 0.0, 2.001], [-6.003, 1.308, 2.001], [0.0, 0.0, 2.001], [-2.001, 1.308, 2.001], [-16.008, 4.406, 4.002], [-18.009, 2.857, 4.002], [-12.006, 4.406, 4.002], [-14.007, 2.857, 4.002], [-8.004, 4.406, 4.002], [-10.005, 2.857, 4.002], [-4.002, 4.406, 4.002], [-6.003, 2.857, 4.002], [0.0, 4.406, 4.002], [-2.001, 2.857, 4.002], [-16.008, 0.0, 6.003], [-18.009, 1.308, 6.003], [-12.006, 0.0, 6.003], [-14.007, 1.308, 6.003], [-8.004, 0.0, 6.003], [-10.005, 1.308, 6.003], [-4.002, 0.0, 6.003], [-6.003, 1.308, 6.003], [0.0, 0.0, 6.003], [-2.001, 1.308, 6.003], [-7.949, 4.35, 7.924], [-3.992, 4.33, 7.938], [-12.038, 4.426, 7.994], [-0.008, 4.4, 8.021], [-16.033, 4.462, 8.045], [-10.009, 2.898, 7.967], [-14.045, 2.88, 8.011], [-18.037, 2.851, 8.032], [-5.952, 2.774, 8.057], [-1.983, 2.806, 8.056], [-7.86, 5.704, 9.84], [-12.035, 5.808, 9.935], [-9.943, 1.203, 9.867], [-16.038, 5.921, 9.972], [-3.96, 5.492, 9.98], [-0.126, 5.635, 10.082], [-2.068, 1.196, 10.004], [-5.89, 1.229, 10.08], [-18.11, 1.366, 10.106], [-14.004, 1.503, 10.141], [-7.872, 4.178, 11.627], [-9.94, 2.881, 11.666], [-11.786, 4.476, 11.892], [-18.142, 3.218, 11.907], [-3.855, 4.095, 11.944], [-16.115, 4.696, 11.988], [-0.462, 4.07, 11.992], [-14.008, 3.372, 12.053], [-5.913, 2.701, 12.248], [-2.219, 2.098, 12.406], [-19.5, 0.871, 13.331], [-13.052, 0.831, 13.323], [-8.019, 5.322, 13.572], [-3.606, 5.744, 13.645], [-11.341, 5.942, 13.681], [-16.216, 0.487, 13.806], [-9.348, 1.486, 13.691], [-18.269, 1.648, 13.876], [-5.92, 0.631, 13.795], [-14.18, 1.718, 13.914], [-0.229, 4.983, 14.132], [-8.908, 1.889, 15.264], [-8.654, 4.781, 15.348], [-1.122, 3.457, 15.441], [-18.622, 1.892, 15.466], [-18.792, 4.747, 15.483], [-1.122, 0.395, 15.466], [-3.624, 4.907, 15.428], [-13.83, 1.851, 15.5], [-6.105, 0.628, 15.461], [-6.19, 3.407, 15.45], [-3.675, 1.95, 15.486], [-11.281, 3.302, 15.508], [-11.293, 0.357, 15.543], [-16.225, 3.268, 15.622], [-13.771, 4.695, 15.624], [-16.2, 0.348, 15.677], [-2.026, 1.954, 16.41], [-9.614, 3.331, 16.375], [-4.525, 3.395, 16.388], [-9.571, 0.443, 16.423], [-2.008, 4.794, 16.477], [-7.018, 4.791, 16.413], [-7.006, 2.015, 16.409], [-19.558, 3.338, 16.506], [-12.059, 1.874, 16.486], [-17.063, 4.668, 16.572], [-12.102, 4.678, 16.523], [-14.6, 3.299, 16.569], [-19.54, 0.449, 16.544], [-4.472, 0.577, 16.481], [-17.018, 1.859, 16.589], [-14.564, 0.365, 16.608], [-7.893, 3.38, 17.302], [-2.859, 3.359, 17.36], [-7.888, 0.542, 17.301], [-10.396, 1.886, 17.356], [-0.372, 1.908, 17.41], [-2.831, 0.542, 17.394], [-10.343, 4.727, 17.378], [-5.374, 2.006, 17.363], [-5.364, 4.826, 17.35], [-0.366, 4.749, 17.458], [-17.912, 3.268, 17.48], [-12.895, 3.254, 17.455], [-17.904, 0.421, 17.49], [-12.887, 0.435, 17.462], [-15.413, 4.679, 17.528], [-15.403, 1.839, 17.52], [-5.363, 4.794, 19.353], [-5.382, 1.955, 19.361], [-2.859, 3.343, 19.382], [-0.361, 4.752, 19.46], [-2.85, 0.509, 19.4], [-0.374, 1.902, 19.435], [-17.898, 3.295, 19.489], [-15.403, 4.714, 19.512], [-17.902, 0.44, 19.491], [-15.415, 1.864, 19.505], [-12.889, 3.288, 19.449], [-10.356, 4.742, 19.38], [-12.896, 0.443, 19.452], [-10.397, 1.893, 19.371], [-7.875, 3.36, 19.327], [-7.888, 0.505, 19.325], [-5.359, 4.765, 21.35], [-5.363, 1.905, 21.351], [-2.861, 3.333, 21.389], [-0.367, 4.754, 21.453], [-2.859, 0.473, 21.398], [-0.37, 1.895, 21.442], [-17.891, 3.318, 21.485], [-15.398, 4.745, 21.494], [-17.89, 0.46, 21.488], [-15.403, 1.885, 21.491], [-12.903, 3.32, 21.436], [-10.39, 4.754, 21.37], [-12.902, 0.458, 21.44], [-10.394, 1.895, 21.364], [-7.877, 3.333, 21.326], [-7.876, 0.474, 21.328], [-6.21, 0.475, 22.28], [-6.21, 3.334, 22.278], [-3.711, 4.759, 22.323], [-1.216, 0.468, 22.378], [-3.712, 1.903, 22.32], [-1.217, 3.326, 22.374], [-18.731, 4.748, 22.422], [-16.231, 0.461, 22.432], [-18.733, 1.891, 22.416], [-16.23, 3.316, 22.43], [-13.723, 4.747, 22.397], [-11.216, 0.466, 22.327], [-13.725, 1.89, 22.39], [-11.216, 3.324, 22.324], [-8.711, 4.758, 22.281], [-8.712, 1.901, 22.275], [-7.053, 1.905, 23.205], [-7.047, 4.76, 23.213], [-4.561, 0.475, 23.249], [-2.069, 1.899, 23.3], [-4.562, 3.33, 23.243], [-2.065, 4.753, 23.308], [-19.578, 0.464, 23.357], [-17.073, 1.89, 23.368], [-19.58, 3.319, 23.347], [-17.068, 4.744, 23.373], [-14.55, 0.462, 23.351], [-12.038, 1.896, 23.274], [-14.552, 3.316, 23.345], [-12.033, 4.75, 23.287], [-9.536, 0.474, 23.233], [-9.538, 3.327, 23.226], [-4.546, 3.327, 25.243], [-4.551, 0.459, 25.252], [-2.073, 1.889, 25.303], [-19.572, 3.32, 25.35], [-2.051, 4.755, 25.322], [-19.569, 0.46, 25.368], [-17.076, 1.874, 25.363], [-14.559, 3.329, 25.339], [-17.045, 4.757, 25.372], [-14.55, 0.451, 25.347], [-12.076, 1.896, 25.256], [-9.55, 3.352, 25.221], [-12.02, 4.771, 25.28], [-9.546, 0.467, 25.235], [-7.082, 1.893, 25.195], [-7.038, 4.763, 25.212]]}}, {"contact_face": "(0001)", "contact_strains_percent": [5.8, -6.2], "area_angstrom2": 68.6, "formula": "Co30Ga18In21O64P36Pd20", "electron_barrier_eV": 0.85, "hole_barrier_eV": 0.88, "interface_energy_J_per_m2": -2.0, "rough_electron_barriers_at_the_semiconductors_upper_and_lower_faces_from_the_field_in_its_middle_eV": [1.2, 0.51], "k_mesh": [6, 2, 1], "largest_force_eV_per_angstrom": 0.051, "relaxation_settled": true, "thickest_mixed_layer_angstrom": 1.7, "contact_atoms": 114, "contact_atoms_over_3.6_angstrom_from_the_semiconductors": 71, "structure_from_the_learned_potential": {"lattice_angstrom": [[0.0, 5.714, 0.0], [-12.006, 0.0, 0.0], [4.422, -2.587, 41.124]], "species": ["O", "O", "O", "O", "O", "O", "O", "O", "O", "O", "Co", "Co", "Co", "Co", "Co", "Co", "Co", "Co", "Co", "Co", "O", "O", "O", "O", "O", "O", "O", "O", "O", "O", "P", "In", "In", "P", "In", "O", "O", "P", "P", "Ga", "P", "Ga", "Ga", "In", "In", "P", "In", "P", "P", "Ga", "P", "Ga", "P", "Ga", "P", "P", "In", "P", "In", "P", "In", "Ga", "P", "Ga", "P", "Ga", "P", "P", "In", "P", "In", "P", "In", "Ga", "P", "Ga", "P", "Ga", "P", "P", "In", "P", "In", "P", "In", "Ga", "P", "Ga", "P", "Ga", "P", "P", "P", "P", "In", "In", "In", "Ga", "Ga", "P", "Ga", "P", "P", "O", "O", "P", "In", "In", "In", "O", "O", "O", "O", "O", "O", "O", "O", "O", "O", "Co", "Co", "Co", "Co", "Co", "Co", "Co", "Co", "Co", "Co", "O", "O", "O", "O", "O", "O", "O", "O", "O", "O", "Pd", "Pd", "Pd", "Pd", "Pd", "Pd", "Pd", "Pd", "Pd", "Pd", "O", "O", "O", "O", "O", "O", "O", "O", "O", "O", "Co", "Co", "Co", "Co", "Co", "Co", "Co", "Co", "Co", "Co", "O", "O", "O", "O", "O", "O", "O", "O", "O", "O", "Pd", "Pd", "Pd", "Pd", "Pd", "Pd", "Pd", "Pd", "Pd", "Pd"], "cartesian_positions_angstrom": [[-11.835, 2.97, -15.682], [-2.283, 4.16, -15.68], [-2.273, 1.243, -15.66], [-9.443, 1.79, -15.62], [-7.085, 0.587, -15.61], [-4.645, 2.474, -15.62], [-9.479, 4.666, -15.603], [-7.05, 3.596, -15.601], [-11.899, 5.819, -15.613], [-4.67, 5.318, -15.581], [-6.296, 2.142, -14.832], [-1.455, 2.74, -14.808], [-3.83, 3.922, -14.692], [-8.681, 3.266, -14.674], [-11.084, 4.444, -14.667], [-11.079, 1.563, -14.671], [-3.851, 1.106, -14.66], [-1.464, 5.608, -14.664], [-8.703, 0.408, -14.633], [-6.204, 5.076, -14.58], [-3.002, 2.54, -13.747], [-10.297, 3.02, -13.722], [-7.847, 1.899, -13.703], [-0.723, 4.139, -13.733], [-10.296, 5.912, -13.692], [-0.674, 1.422, -13.704], [-5.461, 0.932, -13.641], [-7.88, 4.748, -13.524], [-3.135, 5.399, -13.512], [-5.109, 4.036, -13.077], [-3.993, 4.886, -12.223], [-6.366, 2.32, -12.125], [-1.394, 2.802, -12.072], [-7.899, 4.404, -11.877], [-10.075, 3.164, -11.647], [-3.112, 3.897, -11.442], [-11.896, 4.035, -11.09], [-1.874, 1.228, -10.118], [-10.063, 1.215, -10.064], [-3.999, 5.883, -10.006], [-6.003, 1.386, -9.887], [-7.99, 5.819, -9.924], [-0.015, 5.484, -9.924], [-1.982, 2.791, -8.071], [-10.031, 2.778, -8.023], [-3.942, 4.445, -8.068], [-5.984, 2.986, -7.925], [-8.055, 4.402, -8.016], [-11.998, 4.335, -7.892], [-8.004, 0.0, -6.003], [-10.005, 1.308, -6.003], [-4.002, 0.0, -6.003], [-6.003, 1.308, -6.003], [0.0, 0.0, -6.003], [-2.001, 1.308, -6.003], [-8.004, 4.406, -4.002], [-10.005, 2.857, -4.002], [-4.002, 4.406, -4.002], [-6.003, 2.857, -4.002], [0.0, 4.406, -4.002], [-2.001, 2.857, -4.002], [-8.004, 0.0, -2.001], [-10.005, 1.308, -2.001], [-4.002, 0.0, -2.001], [-6.003, 1.308, -2.001], [0.0, 0.0, -2.001], [-2.001, 1.308, -2.001], [-8.004, 4.406, 0.0], [-10.005, 2.857, 0.0], [-4.002, 4.406, 0.0], [-6.003, 2.857, 0.0], [0.0, 4.406, 0.0], [-2.001, 2.857, 0.0], [-8.004, 0.0, 2.001], [-10.005, 1.308, 2.001], [-4.002, 0.0, 2.001], [-6.003, 1.308, 2.001], [0.0, 0.0, 2.001], [-2.001, 1.308, 2.001], [-8.004, 4.406, 4.002], [-10.005, 2.857, 4.002], [-4.002, 4.406, 4.002], [-6.003, 2.857, 4.002], [0.0, 4.406, 4.002], [-2.001, 2.857, 4.002], [-8.004, 0.0, 6.003], [-10.005, 1.308, 6.003], [-4.002, 0.0, 6.003], [-6.003, 1.308, 6.003], [0.0, 0.0, 6.003], [-2.001, 1.308, 6.003], [-0.117, 4.425, 7.937], [-3.982, 4.378, 7.987], [-7.97, 4.382, 8.022], [-10.072, 2.99, 7.916], [-5.964, 2.79, 8.072], [-2.03, 2.753, 8.071], [-0.15, 5.704, 9.918], [-3.687, 5.574, 10.027], [-10.42, 1.59, 9.99], [-7.672, 5.553, 10.071], [-5.736, 1.144, 10.066], [-1.988, 1.45, 10.24], [-8.941, 1.214, 10.345], [-11.073, 2.398, 11.095], [-8.399, 4.242, 11.907], [-2.808, 3.772, 11.932], [-11.17, 4.362, 11.948], [-6.724, 2.276, 12.048], [-8.207, 4.721, 13.521], [-1.051, 4.125, 13.557], [-5.831, 0.805, 13.606], [-5.851, 3.539, 13.622], [-3.403, 2.501, 13.627], [-10.656, 5.798, 13.631], [-3.409, 5.263, 13.635], [-8.172, 1.881, 13.646], [-1.023, 1.299, 13.656], [-10.662, 3.069, 13.665], [-9.837, 1.618, 14.573], [-5.022, 5.079, 14.577], [-2.608, 1.064, 14.582], [-0.243, 5.649, 14.599], [-0.257, 2.75, 14.609], [-7.394, 0.522, 14.62], [-5.011, 2.215, 14.626], [-9.862, 4.468, 14.66], [-7.432, 3.343, 14.667], [-2.628, 3.928, 14.682], [-11.431, 1.38, 15.55], [-4.233, 0.804, 15.555], [-9.025, 0.245, 15.552], [-6.627, 4.83, 15.57], [-1.834, 5.408, 15.585], [-4.244, 3.704, 15.587], [-1.845, 2.508, 15.593], [-9.048, 3.078, 15.583], [-11.454, 4.25, 15.589], [-6.624, 1.964, 15.592], [-1.831, 5.413, 17.58], [-1.838, 2.533, 17.585], [-4.235, 0.823, 17.565], [-4.236, 3.699, 17.582], [-6.632, 1.974, 17.586], [-9.033, 0.261, 17.552], [-6.63, 4.836, 17.568], [-9.046, 3.102, 17.573], [-11.436, 1.4, 17.557], [-11.441, 4.262, 17.575], [-1.834, 5.419, 19.58], [-1.837, 2.563, 19.584], [-4.23, 0.848, 19.573], [-4.232, 3.702, 19.581], [-6.63, 1.99, 19.572], [-9.037, 0.271, 19.55], [-6.631, 4.842, 19.565], [-9.04, 3.132, 19.561], [-11.446, 1.42, 19.56], [-11.447, 4.275, 19.569], [-1.041, 4.029, 20.544], [-1.04, 1.173, 20.541], [-3.44, 5.171, 20.543], [-3.44, 2.314, 20.546], [-5.839, 0.597, 20.532], [-8.241, 4.598, 20.52], [-5.84, 3.455, 20.539], [-8.242, 1.74, 20.518], [-10.645, 5.743, 20.518], [-10.646, 2.886, 20.524], [-0.239, 2.642, 21.507], [-0.238, 5.499, 21.495], [-2.646, 3.785, 21.514], [-2.643, 0.922, 21.509], [-5.047, 4.924, 21.504], [-7.451, 3.209, 21.493], [-5.05, 2.063, 21.507], [-7.45, 0.351, 21.474], [-9.847, 4.356, 21.477], [-9.845, 1.494, 21.471], [-2.638, 0.958, 23.504], [-2.65, 3.756, 23.506], [-5.057, 2.073, 23.506], [-5.032, 4.924, 23.497], [-7.464, 3.218, 23.493], [-9.851, 1.531, 23.453], [-7.433, 0.365, 23.463], [-9.857, 4.357, 23.466], [-0.246, 2.682, 23.505], [-0.221, 5.548, 23.485]]}, "structure_relaxed_in_r2scan": {"lattice_angstrom": [[0.0, 5.714, 0.0], [-12.006, 0.0, 0.0], [4.444, -2.565, 41.168]], "species": ["O", "O", "O", "O", "O", "O", "O", "O", "O", "O", "Co", "Co", "Co", "Co", "Co", "Co", "Co", "Co", "Co", "Co", "O", "O", "O", "O", "O", "O", "O", "O", "O", "O", "P", "In", "In", "P", "In", "O", "O", "P", "P", "Ga", "P", "Ga", "Ga", "In", "In", "P", "In", "P", "P", "Ga", "P", "Ga", "P", "Ga", "P", "P", "In", "P", "In", "P", "In", "Ga", "P", "Ga", "P", "Ga", "P", "P", "In", "P", "In", "P", "In", "Ga", "P", "Ga", "P", "Ga", "P", "P", "In", "P", "In", "P", "In", "Ga", "P", "Ga", "P", "Ga", "P", "P", "P", "P", "In", "In", "In", "Ga", "Ga", "P", "Ga", "P", "P", "O", "O", "P", "In", "In", "In", "O", "O", "O", "O", "O", "O", "O", "O", "O", "O", "Co", "Co", "Co", "Co", "Co", "Co", "Co", "Co", "Co", "Co", "O", "O", "O", "O", "O", "O", "O", "O", "O", "O", "Pd", "Pd", "Pd", "Pd", "Pd", "Pd", "Pd", "Pd", "Pd", "Pd", "O", "O", "O", "O", "O", "O", "O", "O", "O", "O", "Co", "Co", "Co", "Co", "Co", "Co", "Co", "Co", "Co", "Co", "O", "O", "O", "O", "O", "O", "O", "O", "O", "O", "Pd", "Pd", "Pd", "Pd", "Pd", "Pd", "Pd", "Pd", "Pd", "Pd"], "cartesian_positions_angstrom": [[-11.852, 2.972, -15.69], [-2.289, 4.173, -15.681], [-2.283, 1.244, -15.667], [-9.458, 1.786, -15.642], [-7.118, 0.568, -15.635], [-4.663, 2.459, -15.636], [-9.49, 4.664, -15.616], [-7.063, 3.588, -15.606], [-11.913, 5.813, -15.634], [-4.68, 5.306, -15.601], [-6.3, 2.15, -14.822], [-1.473, 2.754, -14.802], [-3.862, 3.908, -14.709], [-8.693, 3.267, -14.686], [-11.098, 4.45, -14.676], [-11.091, 1.566, -14.69], [-3.863, 1.101, -14.669], [-1.477, 5.618, -14.666], [-8.716, 0.41, -14.639], [-6.22, 5.063, -14.607], [-3.027, 2.534, -13.749], [-10.311, 3.024, -13.726], [-7.879, 1.889, -13.694], [-0.737, 4.151, -13.728], [-10.313, 5.917, -13.691], [-0.691, 1.428, -13.706], [-5.474, 0.907, -13.656], [-7.888, 4.75, -13.513], [-3.148, 5.398, -13.482], [-5.079, 4.057, -12.911], [-3.927, 4.877, -12.158], [-6.325, 2.342, -12.171], [-1.373, 2.783, -12.07], [-7.923, 4.347, -11.875], [-10.086, 3.132, -11.652], [-3.004, 3.916, -11.397], [-11.889, 4.005, -11.074], [-1.85, 1.226, -10.097], [-10.06, 1.201, -10.048], [-3.982, 5.905, -9.999], [-6.003, 1.385, -9.913], [-7.978, 5.8, -9.962], [-0.004, 5.461, -9.925], [-1.981, 2.799, -8.07], [-10.018, 2.775, -8.026], [-3.945, 4.45, -8.063], [-5.985, 2.975, -7.942], [-8.05, 4.405, -8.033], [-11.99, 4.33, -7.884], [-8.004, 0.0, -6.003], [-10.005, 1.308, -6.003], [-4.002, 0.0, -6.003], [-6.003, 1.308, -6.003], [0.0, 0.0, -6.003], [-2.001, 1.308, -6.003], [-8.004, 4.406, -4.002], [-10.005, 2.857, -4.002], [-4.002, 4.406, -4.002], [-6.003, 2.857, -4.002], [0.0, 4.406, -4.002], [-2.001, 2.857, -4.002], [-8.004, 0.0, -2.001], [-10.005, 1.308, -2.001], [-4.002, 0.0, -2.001], [-6.003, 1.308, -2.001], [0.0, 0.0, -2.001], [-2.001, 1.308, -2.001], [-8.004, 4.406, 0.0], [-10.005, 2.857, 0.0], [-4.002, 4.406, 0.0], [-6.003, 2.857, 0.0], [0.0, 4.406, 0.0], [-2.001, 2.857, 0.0], [-8.004, 0.0, 2.001], [-10.005, 1.308, 2.001], [-4.002, 0.0, 2.001], [-6.003, 1.308, 2.001], [0.0, 0.0, 2.001], [-2.001, 1.308, 2.001], [-8.004, 4.406, 4.002], [-10.005, 2.857, 4.002], [-4.002, 4.406, 4.002], [-6.003, 2.857, 4.002], [0.0, 4.406, 4.002], [-2.001, 2.857, 4.002], [-8.004, 0.0, 6.003], [-10.005, 1.308, 6.003], [-4.002, 0.0, 6.003], [-6.003, 1.308, 6.003], [0.0, 0.0, 6.003], [-2.001, 1.308, 6.003], [-0.116, 4.426, 7.938], [-3.984, 4.378, 7.963], [-7.971, 4.379, 8.029], [-10.076, 2.991, 7.894], [-5.958, 2.788, 8.075], [-2.038, 2.748, 8.077], [-0.164, 5.693, 9.932], [-3.68, 5.576, 10.009], [-10.412, 1.591, 9.986], [-7.675, 5.571, 10.072], [-5.729, 1.145, 10.061], [-1.989, 1.447, 10.241], [-8.924, 1.27, 10.339], [-11.102, 2.384, 11.081], [-8.394, 4.249, 11.888], [-2.838, 3.761, 11.915], [-11.144, 4.339, 11.952], [-6.735, 2.287, 12.033], [-8.213, 4.726, 13.517], [-1.036, 4.117, 13.555], [-5.837, 0.795, 13.604], [-5.848, 3.53, 13.619], [-3.406, 2.488, 13.619], [-10.653, 5.79, 13.63], [-3.408, 5.251, 13.623], [-8.172, 1.868, 13.644], [-1.021, 1.287, 13.654], [-10.658, 3.054, 13.67], [-9.836, 1.607, 14.58], [-5.021, 5.07, 14.577], [-2.608, 1.056, 14.586], [-0.242, 5.64, 14.612], [-0.256, 2.74, 14.622], [-7.396, 0.515, 14.623], [-5.015, 2.205, 14.63], [-9.862, 4.46, 14.664], [-7.431, 3.336, 14.662], [-2.629, 3.917, 14.678], [-11.428, 1.376, 15.568], [-4.236, 0.8, 15.561], [-9.025, 0.24, 15.557], [-6.629, 4.824, 15.57], [-1.837, 5.399, 15.588], [-4.245, 3.698, 15.588], [-1.846, 2.505, 15.597], [-9.046, 3.073, 15.59], [-11.452, 4.245, 15.598], [-6.628, 1.963, 15.602], [-1.83, 5.411, 17.584], [-1.837, 2.533, 17.589], [-4.238, 0.822, 17.57], [-4.234, 3.698, 17.585], [-6.632, 1.976, 17.593], [-9.033, 0.262, 17.563], [-6.63, 4.835, 17.572], [-9.044, 3.101, 17.582], [-11.432, 1.401, 17.572], [-11.437, 4.262, 17.585], [-1.83, 5.419, 19.59], [-1.833, 2.564, 19.594], [-4.226, 0.848, 19.582], [-4.228, 3.702, 19.589], [-6.628, 1.992, 19.586], [-9.034, 0.274, 19.568], [-6.628, 4.845, 19.576], [-9.037, 3.133, 19.579], [-11.441, 1.423, 19.579], [-11.442, 4.276, 19.586], [-1.037, 4.036, 20.56], [-1.037, 1.179, 20.557], [-3.436, 5.177, 20.556], [-3.437, 2.32, 20.56], [-5.835, 0.605, 20.547], [-8.238, 4.607, 20.539], [-5.836, 3.463, 20.553], [-8.239, 1.748, 20.54], [-10.641, 5.75, 20.54], [-10.643, 2.894, 20.546], [-0.239, 2.652, 21.53], [-0.237, 5.511, 21.52], [-2.644, 3.795, 21.531], [-2.642, 0.932, 21.531], [-5.044, 4.935, 21.521], [-7.446, 3.223, 21.515], [-5.047, 2.076, 21.527], [-7.444, 0.363, 21.5], [-9.844, 4.369, 21.506], [-9.843, 1.506, 21.501], [-2.634, 0.974, 23.535], [-2.656, 3.756, 23.534], [-5.053, 2.09, 23.529], [-5.028, 4.943, 23.519], [-7.462, 3.236, 23.515], [-9.843, 1.552, 23.49], [-7.428, 0.385, 23.492], [-9.851, 4.38, 23.497], [-0.24, 2.694, 23.533], [-0.214, 5.562, 23.515]]}}], "notes_on_the_results": {"notes": ["in 1 of its 2 cells the two crystals have mixed, so the interface isn't abrupt: the barrier there is that of the mixed layer found, and not of the contact's own crystal and face, and the interface energy includes the heat of that reaction, as far as this thin cell and short search let it go", "the search could add or remove atoms at the chemical potentials given, as if from a reservoir, and the interface energy includes what that gained; had the two crystals been their only source, with pure elements left over or the alloy's proportions shifted, the same cells would give 0.51 J/m², or less if those elements reacted in turn"]}, "run_times": ["structure search with the learned potential PET-MAD, 3 runs (189 to 317 atoms): 1,012 to 1,707 s each on 16 vCPUs (AMD EPYC).", "r²SCAN relaxation in our DFT code (317 atoms): 574 s on 60 vCPUs (Intel Xeon).", "r²SCAN single point in our DFT code (317 atoms): 2,167 s on 60 vCPUs (AMD EPYC).", "r²SCAN relaxation in our DFT code (189 atoms): 483 s on 16 vCPUs (AMD EPYC).", "r²SCAN single point in our DFT code (189 atoms): 290 s on 16 vCPUs (AMD EPYC)."]}